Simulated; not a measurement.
{"formula": "LaYAuSi3", "space_group": "Fmmm", "property": "plasma frequency and Fermi velocity", "method": {"name": "r²SCAN", "program": "The DFT code and BoltzTraP2 26.3.1", "known_error": "In our tests on 28 metals, its plasma frequencies missed the measured ones by 13% in the median and were mostly too high, most of all in the magnets Fe and FeSn, at 1.7 and 2.6 times the measured."}, "notes": ["BoltzTraP2 interpolated the bands from 2657 irreducible k-points. The sums over the Fermi surface are at 300 K, without spin–orbit coupling. The plasma frequency is Drude's, unscreened. All electrons are taken to have one mean free path λ, which isn't calculated. Correlations that make electrons heavier are left out."], "structure": {"cell": {"a": 8.282, "b": 8.627, "c": 14.253}, "sites": [["La", "8f", 0.25, 0.25, 0.25], ["Y", "8h", 0, 0.2416, 0], ["Au", "8i", 0, 0, 0.3373], ["Si", "8i", 0, 0, 0.1634], ["Si", "16n", 0.2455, 0, 0.0811]], "relaxed_in": "r²SCAN", "starting_structure": "a calculated one from the Open Quantum Materials Database"}, "values": {"plasma_frequency_eV": 2.79, "rms_fermi_velocity_1e5_m_per_s": 4.3, "resistivity_times_mean_free_path_1e-16_ohm_m2": 29.1, "lowest_plasma_frequency_eV": 2.47, "highest_plasma_frequency_eV": 3.03, "resistivity_times_mean_free_path_along_best_axis_1e-16_ohm_m2": 24.3, "resistivity_times_mean_free_path_along_worst_axis_1e-16_ohm_m2": 36.7}, "ground_state": {"method": "r²SCAN", "program": "dft", "energy_above_hull_meV_per_atom": 23, "magnetic_order": "none"}, "notes_on_the_results": {"notes": ["The plasma frequency is 3.03 eV along a, 2.83 along b and 2.47 along c, with a root mean square of 2.79. On their own k-mesh, these sums have 0.34 states per eV and atom at the Fermi level.", "The resistivity times λ is 24.3 × 10⁻¹⁶ Ω m² along a, 28.9 along b and 36.7 along c, with a harmonic mean of 29.1."]}, "run_times": {"this_property": ["r²SCAN single point with band energies, 10 runs (12 atoms, 192 k-points): from 10 s (bands at 62 k-points) to 44 s (bands at 1,328 k-points) on 16 vCPUs (AMD EPYC), summing to 4.5 min.", "BoltzTraP2, band interpolation and Boltzmann transport, 5 runs (12 atoms, 5 bands): from 2 s (62 irreducible k-points) to 48 s (2,657 irreducible k-points) on 4 vCPUs (AMD EPYC), summing to 61 s.", "Together these used 76 vCPU-minutes."]}}